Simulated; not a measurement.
{"formula": "CaNi6B4", "space_group": "P-3m1", "property": "relaxed structure and formation energy", "method": {"name": "r²SCAN", "program": "dft", "known_error": "On alloys and other crystals with few anions or none in our tests, it missed measured formation enthalpies by 0.05 eV per atom and volumes by 1.5% on average. Its competing phases and elements may have used any of our builds. Put on one zero, their energies agreed within 0.13 meV per atom in nine of ten, but about one magnetic run in fifty ended in another state."}, "notes": ["A learned potential took the relaxation's first steps, and DFT finished it. No distortion of lower symmetry was looked for, except any that an order of spins or orbitals brings, so the crystal may be unstable against one.", "The hull is built from a list of measured and predicted phases of these elements, in the same method. Most of those were relaxed by a learned potential and then loosely by DFT, which in a few left the potential's cell as it was.", "In our tests the cohesive energies of 22 transition metals missed by 0.4 eV per atom on average, and a compound carries its elements' errors in proportion.", "The states at the Fermi level are averaged over about 0.1 eV.", "A label such as B1 counts that element's sites, in the structure's order.", "The formation energy is relative to fcc Ca, ferromagnetic fcc Ni and α-rhombohedral B.", "Our list of phases has no other structure of this formula, so none was compared."], "structure": {"cell": {"a": 5.57, "c": 4.793}, "sites": [["Ca", "1a", 0, 0, 0], ["Ni", "6i", 0.4786, 0.5214, 0.2519], ["B", "2d", "1/3", "2/3", 0.5667], ["B", "2d", "1/3", "2/3", 0.9337]], "relaxed_in": "r²SCAN", "before_relaxation": {"source": "a guess, made by putting other elements into another crystal's structure, and relaxing or resizing it with learned potentials", "space_group": "P-3m1", "cell": {"a": 5.579, "c": 4.787}, "sites": [["Ca", "1a", 0, 0, 0], ["Ni", "6i", 0.4789, 0.5211, 0.2518], ["B", "2d", "1/3", "2/3", 0.5649], ["B", "2d", "1/3", "2/3", 0.9357]]}}, "values": {"formation_energy_eV_per_atom": -0.289, "energy_above_hull_meV_per_atom": 89, "cohesive_energy_eV_per_atom": 5.27, "band_gap_eV": 0.0, "states_at_fermi_level_per_eV_per_atom": 0.52, "unenhanced_sommerfeld_coefficient_mJ_per_K2_per_mol_of_atoms": 1.22, "density_g_per_cm3": 5.62, "volume_Å3_per_atom": 11.71, "magnetic_order": "none", "dimensions_of_bonding": 3, "is_polar": false, "nearest_neighbours_Å": {"B–B": 1.76, "Ni–B": 2.01, "Ca–Ni": 3.04}, "neighbours": {"Ca": "12 Ni at 3.04 Å", "Ni": "4 B at 2.01 to 2.07 Å, 4 Ni (1 at 2.41, 2 at 2.43 and 1 at 2.45 Å) and 2 Ca at 3.04 Å", "B1": "1 B at 1.76 Å and 6 Ni (3 at 2.01 and 3 at 2.06 Å)", "B2": "1 B at 1.76 Å and 6 Ni (3 at 2.02 and 3 at 2.07 Å)"}, "lowest_mixture_of_other_formulas": [{"formula": "CaNi12B6", "space_group": "R-3m", "share_of_atoms": 0.72, "formation_energy_eV_per_atom": -0.36, "structure_is_from": "the Materials Project"}, {"formula": "CaNi2B2", "space_group": "C2/c", "share_of_atoms": 0.227, "formation_energy_eV_per_atom": -0.413, "structure_is_from": "our own calculations"}, {"formula": "CaB6", "space_group": "Pm-3m", "share_of_atoms": 0.053, "formation_energy_eV_per_atom": -0.477, "structure_is_from": "the Materials Project"}], "energy_above_that_mixture_meV_per_atom": 89}, "notes_on_the_results": {"notes": ["The relaxed crystal is itself among the listed phases, one built by analogy with a form of CaPt₆B₄.", "No lower state came from starting with parallel or opposed spins."]}, "run_times": {"relaxation_and_ground_state": ["The learned potential PET-OMat, first guess at the structure, which DFT may not use (11 atoms): 12 s on 4 vCPUs (AMD EPYC).", "r²SCAN single point, 7 runs (11 atoms): from 12 s (80 k-points, spin-polarised) to 39 s (384 k-points, spin-polarised, light settings) on 4 vCPUs (Intel Xeon), summing to 3.3 min.", "r²SCAN single point, 4 runs (spin-polarised, light settings): from 8 s (22 atoms, 192 k-points) to 13 s (11 atoms, 384 k-points) on 16 vCPUs (AMD EPYC), summing to 44 s.", "r²SCAN relaxation (11 atoms, 384 k-points, 4 steps): 12 s on 16 vCPUs (Intel Xeon).", "r²SCAN single point with band energies (11 atoms, 384 k-points, bands at 202 k-points): 9 s on 16 vCPUs (AMD EPYC).", "Together these used 31 vCPU-minutes."]}}